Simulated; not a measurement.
{"material": "amorphous Si₉₄Mg₆ oxide", "nominal_atomic_percent": {"Mg": 2.04, "O": 65.99, "Si": 31.97}, "how_its_cells_were_made": "The learned potential PET-MAD-S 1.6 cooled 6 melts of about 100 atoms (starting temperature 4000 to 4500 K) at 88 to 99 K/ps, with its pressure corrected to DFT's, to 45% of their starting temperature, and then to 300 K in a few ps. VASP, in r²SCAN+rVV10 without spin, then relaxed each glass's atoms and volume at 0 K. Springs kept the hot anions from pairing. So fast a quench leaves more disorder than a real glass has, and the composition may really crystallise or unmix.", "cells": 6, "density": {"method": "The volume that VASP's r²SCAN+rVV10 gave after the learned potential's quench.", "known_error": "It was 4% from the measured density (root mean square) in 45 oxide glasses and dense films.", "g_per_cm3": 2.19}, "thermal_conductivity": {"method": "Calculated by the harmonic theory of Allen and Feldman, in r²SCAN+rVV10 without spin, by our plane-wave PAW DFT code. That relaxed each cell's atoms again at its volume, to 0.003 eV/Å, and found its force constants by perturbation theory, at 500 eV and Γ. They were interpolated to 4×4×4 wavevectors, with the long-ranged forces of the Born charges. A mode's diffusivity sums its couplings to the others by the heat flux, and we gave that sum's delta function a Gaussian's standard deviation of 1.5 meV, which is four spacings of the lower half of the modes. The modes have Bose–Einstein statistics, and the structure is frozen at every temperature. Anharmonicity, the long free paths of sound waves, any electrons' heat and a film's interfaces are left out.", "known_error": "It usually reads low, and it failed its check on films. For about 55 bulk oxide glasses at room temperature, it gave a median 0.8 of the measured value, and 0.65 to 1.1 for eight in ten. About a quarter of those were measured as diffusivities, which we multiplied by our own heat capacities. For 19 oxide and nitride films the median was 0.8 too, but that range was 0.5 to 1.6, and it predicted the changes between one laboratory's films no better than assuming none. In–Zn and In–Ga–Zn oxides read 0.45 to 0.75, and no oxide of Hf or Zr could be checked. Other temperatures are nearly unchecked, and the cold values can be much lower still, as Si₃N₄'s was at 100 K.", "numerical_tests": "In tests on three to fourteen oxide cells each, other k-points, a higher cutoff or HSE06 moved the value at 300 K by under 2%. Twice the atoms moved Al₂O₃'s by 2%, and SiO₂'s by −1 ± 8%. VASP's force constants, with our own sum, agreed within 3% in two cells.", "at_300_k_w_per_m_k": 0.912, "its_standard_error_over_the_cells": 0.04, "by_cell_at_300_k_w_per_m_k": {"1": 1.06, "2": 0.844, "3": 0.87, "4": 0.967, "5": 0.871, "6": 0.858}, "thermal_diffusivity_at_300_k_mm2_per_s": 0.561, "by_temperature_w_per_m_k": {"100 K": 0.459, "150 K": 0.635, "200 K": 0.757, "250 K": 0.845, "300 K": 0.912, "400 K": 1.0, "500 K": 1.06, "600 K": 1.1}}, "minimum_thermal_conductivity": {"method": "Cahill and Pohl's formula, for comparison, with the speeds of sound from Voigt's averages of VASP's r²SCAN+rVV10 elastic constants. For those a learned potential proposed how the ions follow a strain.", "known_error": "For about 75 oxides and nitrides, the value at 300 K was a median 1.0 times the measured one, and 0.7 to 1.6 for eight in ten. Such cells' Young's moduli average about a fifth under the measured ones, so the speeds are probably a tenth low.", "longitudinal_and_transverse_speeds_km_per_s": [5.8, 3.51], "at_300_k_w_per_m_k": 1.0, "at_high_temperature_w_per_m_k": 1.2}, "thermodynamics": {"method": "Our harmonic sums over the same r²SCAN+rVV10 modes of our DFT code, at constant volume.", "known_error": "They weren't checked against measurements. They leave out anharmonicity, expansion, the glass transition and the configurational entropy.", "heat_capacity_j_per_g_k": {"100 K": 0.265, "150 K": 0.416, "200 K": 0.543, "250 K": 0.65, "300 K": 0.741, "400 K": 0.879, "500 K": 0.974, "600 K": 1.04}, "vibrational_entropy_at_300_k_j_per_k_and_mole_of_atoms": 14.2, "zero_point_energy_mev_per_atom": 104.0}, "vibrations": {"method": "Our sums over the same harmonic r²SCAN+rVV10 modes and Allen–Feldman diffusivities of our DFT code, with the cells pooled. A participation ratio is 1 where all atoms share a mode's energy equally.", "known_error": "They weren't checked against measurements. In four cells of various glasses, VASP's wavenumbers agreed within about 5 cm⁻¹ (root mean square). So small a cell describes the lowest band poorly, and overstates a localised mode's participation ratio.", "columns": ["per cent of the modes", "their mean diffusivity in mm²/s", "per cent of the conductivity at 300 K", "their mean participation ratio at Γ", "per cent of the infrared intensity at Γ, by the Born charges of every cell"], "by_wavenumber_per_cm": {"0 to 100": [6.3, 1.0, 18.7, 0.5, 0.1], "100 to 200": [11.4, 0.851, 27.8, 0.49, 0.4], "200 to 300": [11.7, 0.623, 19.5, 0.48, 1.1], "300 to 400": [13.3, 0.482, 15.3, 0.5, 3.5], "400 to 500": [12.0, 0.346, 8.6, 0.46, 11.5], "500 to 600": [5.3, 0.277, 2.6, 0.39, 2.4], "600 to 700": [4.9, 0.375, 2.6, 0.38, 2.1], "700 to 800": [6.2, 0.31, 2.2, 0.31, 4.0], "800 to 900": [7.2, 0.169, 1.1, 0.24, 6.2], "900 to 1000": [3.0, 0.04, 0.1, 0.07, 8.8], "1000 to 1100": [8.4, 0.159, 0.7, 0.21, 42.8], "1100 to 1200": [7.4, 0.263, 0.7, 0.22, 13.6], "1200 to 1300": [3.0, 0.229, 0.2, 0.12, 3.5]}}, "dielectric_response": {"method": "Perturbation theory in r²SCAN+rVV10 by our DFT code, on a shifted 2×2×2 mesh, with the ions' part from the harmonic modes at Γ. One soft mode can dominate that part in a cell, so these are medians over every cell.", "known_error": "These weren't themselves checked against measurements. In 356 oxide cells both constants were a median 2% above those of a method in VASP, whose static constant erred by about 25% against measured oxides. That one was 1.6 to 1.8 times too high for five of nine films with much La or Zr, and only 0.4 to 0.6 of the four highest measured constants, those of Nb₂O₅, SrTa₂O₆, LaLuO₃ and a bismuth borate.", "electronic_dielectric_constant": 2.13, "static_dielectric_constant": 3.9, "mean_born_charges_e": {"Mg": 1.97, "O": -1.59, "Si": 3.17}}, "run_times": ["r²SCAN+rVV10 relaxation, perturbation theory with a field and Allen–Feldman sums in our DFT code, 6 runs (100 atoms): 391 to 620 s each on 16 vCPUs (AMD EPYC)."]}